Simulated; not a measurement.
{"formula": "K4AuOCl", "space_group": "Cmcm", "property": "orbital make-up of the electronic states", "method": {"name": "r²SCAN+rVV10, with Löwdin's projections of the states", "program": "our DFT code", "known_error": "In our tests on 61 crystals, our DFT code and VASP agreed within 0.05 eV on a centre and 1 point on a share nine times in ten, but another choice of orbitals often changes a share by 10 to 60% of itself, and typically moves a centre by 0.1 eV, or by 0.3 for an early metal's d and 0.7 for a metal's p."}, "notes": ["Our DFT code projects the states on free atoms' orbitals, made orthogonal by Löwdin's method, and our own script averages over energy, so counts and shares are approximate.", "A shell's centre is the mean energy of the middle 80% of its filled states, over all its element's atoms, and its marks are the means around their 10% and 90% points. Its count includes its share of the bonds, so a formally empty shell has one too.", "What a shell has below the lowest energy that is counted, as in the 2s bands of N, O and F, is left out, so its count can be short.", "Energies are from the valence-band top, and states are counted down to −12 eV, or −17 for K 3p. A shell may have gaps between its marks, so its centre is a mean and needn't be a level. Weight in a distant band can pull a mark far out, and the centre too.", "The shares of the highest filled and the lowest empty state are means over any states that are degenerate with them. Those within 0.3 eV can differ, since a flatter band nearby can outweigh that state.", "These states are calculated without spin–orbit coupling, which would split Au 5d.", "The remaining notes are on the crystal's structure and ground state.", "In our tests on compounds of Rh, Ir, Pd, Pt or Au with oxygen or a halogen, the gap in r²SCAN+rVV10 was typically 30 to 50% narrower than HSE06's, which may itself be too wide."], "caution": "Some of these results are doubtful; see the notes after them.", "values": {"filled_shells": {"K 3p": {"electrons_per_atom": 6.0, "centre_eV": -14.09, "lower_mark_eV": -14.7, "upper_mark_eV": -13.2}, "Au 5d": {"electrons_per_atom": 9.9, "centre_eV": -3.5, "lower_mark_eV": -3.6, "upper_mark_eV": -3.5}, "O 2p": {"electrons_per_atom": 5.4, "centre_eV": -0.54, "lower_mark_eV": -0.8, "upper_mark_eV": -0.1}, "Cl 3p": {"electrons_per_atom": 5.8, "centre_eV": -4.07, "lower_mark_eV": -4.2, "upper_mark_eV": -3.9}}, "shares_within_0.3_eV_of_the_valence_band_top_percent": {"O 2p": 92, "the rest": 8}, "shares_within_0.3_eV_of_the_conduction_band_bottom_percent": {"O 2p": 3, "Cl 3p": 2, "the rest": 95}, "shares_of_the_highest_filled_state_percent": {"O 2p": 94, "the rest": 6}, "shares_of_the_lowest_empty_state_percent": {"O 2p": 6, "Cl 3p": 1, "the rest": 93}}, "structure": {"cell": {"a": 7.177, "b": 16.074, "c": 7.201}, "sites": [["K", "4c", 0, 0.0875, 0.25], ["K", "4c", 0, 0.404, 0.25], ["K", "8d", 0.25, 0.25, 0], ["Au", "4c", 0, 0.6051, 0.25], ["O", "4c", 0, 0.2468, 0.25], ["Cl", "4c", 0, 0.8893, 0.25]], "relaxed_in": "r²SCAN+rVV10", "starting_structure": "a calculated one from the Alexandria database"}, "ground_state": {"method": "r²SCAN+rVV10", "program": "our DFT code", "energy_above_hull_meV_per_atom": 49, "magnetic_order": "none"}, "notes_on_the_results": {"notes": ["The highest energy at which K 3p holds most of the states is −12.65 eV, and the next band begins 8.40 eV above that.", "The rest of the states lies in shells that aren't named, such as most elements' outer s, or in no orbital, as between the atoms. At the conduction-band bottom it is so large that the named shells are a poor description. Most metals' empty p shells aren't projected on, so their neighbours' counts and shares take in part of that weight."]}, "run_times": {"this_property": ["Our DFT code, r²SCAN+rVV10 single point with density of states (14 atoms, 4×4×4 k-mesh, 648-point k-mesh for the density of states): 44 s on 16 vCPUs (Intel Xeon)."]}}